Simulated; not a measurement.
{"material": "amorphous Dy₀.₆Zr₀.₄O₁.₇ on GaN", "family": "amorphous insulators on GaN and silicon carbide", "design": {"channel": "GaN", "host": "Dy", "guest": "Zr", "share": 0.4, "nitrogen": 0}, "what": "one periodic stack of amorphous Dy₀.₆Zr₀.₄O₁.₇ and GaN(0001), with two interfaces", "formula": "Dy24Ga120Zr16H18N120O77", "method": "Quenched from the melt with the learned potential PET-MAD, and partly relaxed in r²SCAN (our DFT code) with the channel's inner planes held. The barriers use this stack's line-up, HSE06 edges for the channel, and dielectric-dependent PBE0 edges for the vibrating glass. The channel is two mirrored halves, whose backs are capped with hydrogen and face each other across a gap.", "check_against_measurements": {"summary": "Barriers for holes were compared with 18 photoemission values from three groups, mostly of simple oxides on GaN. A change of insulator within one group's values was 0.63 eV off, against 1.03 eV for predicting no change, but among the metal oxides alone it was hardly better than predicting no change. Barriers for electrons failed the same check (1.6 eV off, no better than no change), and oxynitrides, the interface's own dipole and the other properties are unchecked.", "properties": {"barrier for holes": {"bar": "missed, with an error in a change of 0.63 eV, where 0.5 was allowed and predicting no change gives 1.03", "least_change_taken_as_resolved": "0.65 eV"}}, "failed": {"barrier for electrons": "an error in a change of 1.63 eV, against a bar of 0.50 and 1.60 for predicting no change"}}, "known_limit": "Against 12 measured cases on GaN and SiC, ten of this method's conduction edges were within about 0.8 eV, as often high as low. MgO's was about 3 eV too low, and that of an oxide of Al and Ti 1.5 eV too high. So a change in the barrier for electrons between insulators was no better than predicting none. Where our DFT code holds a lanthanide's 4f shell in the core, it uses pslibrary's PAW files with an added f projector. That projector was set by agreement with VASP, so a repeat in VASP isn't wholly independent.", "caveats": ["The learned potential treated Dy as Y. DFT has Dy with its 4f shell in the core, so the edges leave out any 4f levels.", "By our own rule, a cell is partly crystallised if its cations' strongest Bragg peak is over half a perfect crystal's. Glassy ones have 0.15 to 0.4 of it, and some lie between.", "The hybrid's gaps of these glasses can miss those of real films by about 2 eV either way. Silica's is 9.9 eV against a measured 8.9 (Afanas'ev and Stesmans, 2000), and MgO's barriers on GaN are 2.3 eV for holes and 0.1 for electrons, against a measured 1.2 and 2.8 (Supardan and colleagues, 2019)."], "quench_ps": 13.8, "partly_crystallised": false, "strongest_bragg_peak_of_the_cations": 0.338, "barriers_ev": {"electrons": 1.175, "holes": 1.462}, "r2scan_gap_at_one_k_point_ev": 2.419, "largest_force_left_ev_angstrom": 0.026, "structure_from_learned_potential": {"lattice_angstrom": [[9.567, 5.524, 0.0], [-9.567, 5.524, 0.0], [0.0, 0.0, 45.116]], "sites_fractional": [["Ga", 0.0064, 0.5107, 0.6203], ["Ga", 0.1699, 0.8437, 0.6188], ["Ga", 0.0101, 0.0111, 0.6226], ["Ga", 0.1677, 0.3431, 0.6234], ["Ga", 0.3406, 0.6736, 0.6205], ["Ga", 0.3454, 0.1708, 0.623], ["Ga", 0.507, 0.5009, 0.6229], ["Ga", 0.6707, 0.8333, 0.6225], ["Ga", 0.5098, 0.0028, 0.6231], ["Ga", 0.6765, 0.3379, 0.6231], ["Ga", 0.8428, 0.6793, 0.6229], ["Ga", 0.8369, 0.1659, 0.6212], ["N", 0.1738, 0.6751, 0.6069], ["N", 0.3437, 0.0054, 0.6078], ["N", 0.1783, 0.1781, 0.609], ["N", 0.339, 0.5047, 0.6086], ["N", 0.5073, 0.8381, 0.6074], ["N", 0.509, 0.3365, 0.6081], ["N", 0.6716, 0.6687, 0.6082], ["N", 0.8384, 0.0001, 0.6079], ["N", 0.6727, 0.1705, 0.6077], ["N", 0.8385, 0.5092, 0.6083], ["N", 0.0036, 0.8428, 0.6065], ["N", 0.001, 0.3388, 0.6078], ["Ga", 0.1678, 0.6676, 0.5638], ["Ga", 0.3357, 0.0015, 0.5644], ["Ga", 0.1685, 0.1683, 0.5652], ["Ga", 0.3342, 0.5, 0.5648], ["Ga", 0.5014, 0.8345, 0.5643], ["Ga", 0.5013, 0.3338, 0.5649], ["Ga", 0.6672, 0.6668, 0.5648], ["Ga", 0.8339, 0.9994, 0.5646], ["Ga", 0.6672, 0.1672, 0.5646], ["Ga", 0.8332, 0.5011, 0.5648], ["Ga", 0.9994, 0.8343, 0.5639], ["Ga", 0.0001, 0.3336, 0.5644], ["N", 0.0, 0.5, 0.5501], ["N", 0.1667, 0.8333, 0.5501], ["N", 0.0, 0.0, 0.5501], ["N", 0.1667, 0.3333, 0.5501], ["N", 0.3333, 0.6667, 0.5501], ["N", 0.3333, 0.1667, 0.5501], ["N", 0.5, 0.5, 0.5501], ["N", 0.6667, 0.8333, 0.5501], ["N", 0.5, 0.0, 0.5501], ["N", 0.6667, 0.3333, 0.5501], ["N", 0.8333, 0.6667, 0.5501], ["N", 0.8333, 0.1667, 0.5501], ["Ga", 0.0, 0.5, 0.5068], ["Ga", 0.1667, 0.8333, 0.5068], ["Ga", 0.0, 0.0, 0.5068], ["Ga", 0.1667, 0.3333, 0.5068], ["Ga", 0.3333, 0.6667, 0.5068], ["Ga", 0.3333, 0.1667, 0.5068], ["Ga", 0.5, 0.5, 0.5068], ["Ga", 0.6667, 0.8333, 0.5068], ["Ga", 0.5, 0.0, 0.5068], ["Ga", 0.6667, 0.3333, 0.5068], ["Ga", 0.8333, 0.6667, 0.5068], ["Ga", 0.8333, 0.1667, 0.5068], ["N", 0.1667, 0.6667, 0.4926], ["N", 0.3333, 1.0, 0.4926], ["N", 0.1667, 0.1667, 0.4926], ["N", 0.3333, 0.5, 0.4926], ["N", 0.5, 0.8333, 0.4926], ["N", 0.5, 0.3333, 0.4926], ["N", 0.6667, 0.6667, 0.4926], ["N", 0.8333, 1.0, 0.4926], ["N", 0.6667, 0.1667, 0.4926], ["N", 0.8333, 0.5, 0.4926], ["N", 0.0, 0.8333, 0.4926], ["N", 1.0, 0.3333, 0.4926], ["Ga", 0.1667, 0.6667, 0.4492], ["Ga", 0.3333, 1.0, 0.4492], ["Ga", 0.1667, 0.1667, 0.4492], ["Ga", 0.3333, 0.5, 0.4492], ["Ga", 0.5, 0.8333, 0.4492], ["Ga", 0.5, 0.3333, 0.4492], ["Ga", 0.6667, 0.6667, 0.4492], ["Ga", 0.8333, 1.0, 0.4492], ["Ga", 0.6667, 0.1667, 0.4492], ["Ga", 0.8333, 0.5, 0.4492], ["Ga", 0.0, 0.8333, 0.4492], ["Ga", 1.0, 0.3333, 0.4492], ["N", 0.0, 0.5, 0.435], ["N", 0.1667, 0.8333, 0.435], ["N", 0.0, 0.0, 0.435], ["N", 0.1667, 0.3333, 0.435], ["N", 0.3333, 0.6667, 0.435], ["N", 0.3333, 0.1667, 0.435], ["N", 0.5, 0.5, 0.435], ["N", 0.6667, 0.8333, 0.435], ["N", 0.5, 0.0, 0.435], ["N", 0.6667, 0.3333, 0.435], ["N", 0.8333, 0.6667, 0.435], ["N", 0.8333, 0.1667, 0.435], ["Ga", 0.0, 0.5, 0.3916], ["Ga", 0.1667, 0.8333, 0.3916], ["Ga", 0.0, 0.0, 0.3916], ["Ga", 0.1667, 0.3333, 0.3916], ["Ga", 0.3333, 0.6667, 0.3916], ["Ga", 0.3333, 0.1667, 0.3916], ["Ga", 0.5, 0.5, 0.3916], ["Ga", 0.6667, 0.8333, 0.3916], ["Ga", 0.5, 0.0, 0.3916], ["Ga", 0.6667, 0.3333, 0.3916], ["Ga", 0.8333, 0.6667, 0.3916], ["Ga", 0.8333, 0.1667, 0.3916], ["N", 0.1667, 0.6667, 0.3774], ["N", 0.3333, 1.0, 0.3774], ["N", 0.1667, 0.1667, 0.3774], ["N", 0.3333, 0.5, 0.3774], ["N", 0.5, 0.8333, 0.3774], ["N", 0.5, 0.3333, 0.3774], ["N", 0.6667, 0.6667, 0.3774], ["N", 0.8333, 1.0, 0.3774], ["N", 0.6667, 0.1667, 0.3774], ["N", 0.8333, 0.5, 0.3774], ["N", 0.0, 0.8333, 0.3774], ["N", 1.0, 0.3333, 0.3774], ["H", 0.3333, 1.0, 0.3548], ["H", 0.1667, 0.1667, 0.3548], ["H", 0.3333, 0.5, 0.3548], ["H", 0.5, 0.8333, 0.3548], ["H", 0.6667, 0.6667, 0.3548], ["H", 0.6667, 0.1667, 0.3548], ["H", 0.8333, 0.5, 0.3548], ["H", 0.0, 0.8333, 0.3548], ["H", 1.0, 0.3333, 0.3548], ["Ga", 0.9977, 0.4936, 0.9997], ["Ga", 0.1656, 0.8348, 0.9987], ["Ga", 0.9914, 0.9945, 0.9994], ["Ga", 0.168, 0.3354, 0.999], ["Ga", 0.3274, 0.6685, 0.0011], ["Ga", 0.3312, 0.1649, 0.0], ["Ga", 0.5032, 0.4954, 0.9999], ["Ga", 0.6529, 0.8203, 0.9983], ["Ga", 0.4993, 0.9991, 0.0011], ["Ga", 0.6624, 0.3271, 0.0011], ["Ga", 0.8339, 0.6661, 0.0014], ["Ga", 0.8327, 0.1644, 0.999], ["N", 0.1593, 0.6649, 0.0139], ["N", 0.3327, 0.9997, 0.0142], ["N", 0.1623, 0.1647, 0.0128], ["N", 0.3364, 0.5025, 0.0131], ["N", 0.4957, 0.8318, 0.0146], ["N", 0.4974, 0.3286, 0.0149], ["N", 0.665, 0.6623, 0.0147], ["N", 0.823, 0.9925, 0.0128], ["N", 0.6668, 0.1637, 0.0144], ["N", 0.8306, 0.4951, 0.0138], ["N", 0.0008, 0.8336, 0.0145], ["N", 0.9992, 0.3287, 0.0143], ["Ga", 0.1653, 0.6668, 0.0574], ["Ga", 0.3331, 0.9999, 0.0575], ["Ga", 0.1659, 0.1665, 0.0568], ["Ga", 0.334, 0.5003, 0.057], ["Ga", 0.5002, 0.8333, 0.0577], ["Ga", 0.4997, 0.3328, 0.0579], ["Ga", 0.6664, 0.6664, 0.0576], ["Ga", 0.8316, 0.9988, 0.0566], ["Ga", 0.6672, 0.1663, 0.0576], ["Ga", 0.8333, 0.4994, 0.0574], ["Ga", 0.0008, 0.8338, 0.0575], ["Ga", 1.0, 0.3326, 0.0574], ["N", 0.0, 0.5, 0.0718], ["N", 0.1667, 0.8333, 0.0718], ["N", 0.0, 0.0, 0.0718], ["N", 0.1667, 0.3333, 0.0718], ["N", 0.3333, 0.6667, 0.0718], ["N", 0.3333, 0.1667, 0.0718], ["N", 0.5, 0.5, 0.0718], ["N", 0.6667, 0.8333, 0.0718], ["N", 0.5, 0.0, 0.0718], ["N", 0.6667, 0.3333, 0.0718], ["N", 0.8333, 0.6667, 0.0718], ["N", 0.8333, 0.1667, 0.0718], ["Ga", 0.0, 0.5, 0.1151], ["Ga", 0.1667, 0.8333, 0.1151], ["Ga", 0.0, 0.0, 0.1151], ["Ga", 0.1667, 0.3333, 0.1151], ["Ga", 0.3333, 0.6667, 0.1151], ["Ga", 0.3333, 0.1667, 0.1151], ["Ga", 0.5, 0.5, 0.1151], ["Ga", 0.6667, 0.8333, 0.1151], ["Ga", 0.5, 0.0, 0.1151], ["Ga", 0.6667, 0.3333, 0.1151], ["Ga", 0.8333, 0.6667, 0.1151], ["Ga", 0.8333, 0.1667, 0.1151], ["N", 0.1667, 0.6667, 0.1293], ["N", 0.3333, 1.0, 0.1293], ["N", 0.1667, 0.1667, 0.1293], ["N", 0.3333, 0.5, 0.1293], ["N", 0.5, 0.8333, 0.1293], ["N", 0.5, 0.3333, 0.1293], ["N", 0.6667, 0.6667, 0.1293], ["N", 0.8333, 1.0, 0.1293], ["N", 0.6667, 0.1667, 0.1293], ["N", 0.8333, 0.5, 0.1293], ["N", 0.0, 0.8333, 0.1293], ["N", 1.0, 0.3333, 0.1293], ["Ga", 0.1667, 0.6667, 0.1727], ["Ga", 0.3333, 1.0, 0.1727], ["Ga", 0.1667, 0.1667, 0.1727], ["Ga", 0.3333, 0.5, 0.1727], ["Ga", 0.5, 0.8333, 0.1727], ["Ga", 0.5, 0.3333, 0.1727], ["Ga", 0.6667, 0.6667, 0.1727], ["Ga", 0.8333, 1.0, 0.1727], ["Ga", 0.6667, 0.1667, 0.1727], ["Ga", 0.8333, 0.5, 0.1727], ["Ga", 0.0, 0.8333, 0.1727], ["Ga", 1.0, 0.3333, 0.1727], ["N", 0.0, 0.5, 0.1869], ["N", 0.1667, 0.8333, 0.1869], ["N", 0.0, 0.0, 0.1869], ["N", 0.1667, 0.3333, 0.1869], ["N", 0.3333, 0.6667, 0.1869], ["N", 0.3333, 0.1667, 0.1869], ["N", 0.5, 0.5, 0.1869], ["N", 0.6667, 0.8333, 0.1869], ["N", 0.5, 0.0, 0.1869], ["N", 0.6667, 0.3333, 0.1869], ["N", 0.8333, 0.6667, 0.1869], ["N", 0.8333, 0.1667, 0.1869], ["Ga", 0.0, 0.5, 0.2303], ["Ga", 0.1667, 0.8333, 0.2303], ["Ga", 0.0, 0.0, 0.2303], ["Ga", 0.1667, 0.3333, 0.2303], ["Ga", 0.3333, 0.6667, 0.2303], ["Ga", 0.3333, 0.1667, 0.2303], ["Ga", 0.5, 0.5, 0.2303], ["Ga", 0.6667, 0.8333, 0.2303], ["Ga", 0.5, 0.0, 0.2303], ["Ga", 0.6667, 0.3333, 0.2303], ["Ga", 0.8333, 0.6667, 0.2303], ["Ga", 0.8333, 0.1667, 0.2303], ["N", 0.1667, 0.6667, 0.2445], ["N", 0.3333, 1.0, 0.2445], ["N", 0.1667, 0.1667, 0.2445], ["N", 0.3333, 0.5, 0.2445], ["N", 0.5, 0.8333, 0.2445], ["N", 0.5, 0.3333, 0.2445], ["N", 0.6667, 0.6667, 0.2445], ["N", 0.8333, 1.0, 0.2445], ["N", 0.6667, 0.1667, 0.2445], ["N", 0.8333, 0.5, 0.2445], ["N", 0.0, 0.8333, 0.2445], ["N", 1.0, 0.3333, 0.2445], ["H", 0.3333, 1.0, 0.2671], ["H", 0.1667, 0.1667, 0.2671], ["H", 0.3333, 0.5, 0.2671], ["H", 0.5, 0.8333, 0.2671], ["H", 0.6667, 0.6667, 0.2671], ["H", 0.6667, 0.1667, 0.2671], ["H", 0.8333, 0.5, 0.2671], ["H", 0.0, 0.8333, 0.2671], ["H", 1.0, 0.3333, 0.2671], ["O", 0.1526, 0.8495, 0.6594], ["Zr", 0.0053, 0.8763, 0.6912], ["O", 0.7156, 0.9122, 0.9], ["O", 0.5037, 0.0055, 0.9015], ["O", 0.1131, 0.0414, 0.783], ["O", 0.0169, 0.511, 0.7799], ["O", 0.3504, 0.8171, 0.8492], ["O", 0.8615, 0.7101, 0.6641], ["O", 0.3721, 0.173, 0.6645], ["O", 0.8387, 0.6679, 0.9609], ["O", 0.1325, 0.8836, 0.8391], ["O", 0.8842, 0.1927, 0.7831], ["O", 0.3204, 0.4207, 0.7235], ["Dy", 0.1468, 0.0189, 0.9311], ["O", 0.777, 0.6246, 0.9006], ["Zr", 0.5585, 0.8843, 0.8707], ["O", 0.8361, 0.9339, 0.7871], ["O", 0.1482, 0.3531, 0.664], ["Dy", 0.4508, 0.8764, 0.7556], ["O", 0.5605, 0.8467, 0.7942], ["O", 0.6548, 0.3054, 0.9064], ["Zr", 0.0292, 0.3451, 0.9296], ["O", 0.8402, 0.9757, 0.7195], ["O", 0.541, 0.0132, 0.664], ["Dy", 0.233, 0.2405, 0.6858], ["Zr", 0.0256, 0.3745, 0.8121], ["Dy", 0.7234, 0.5223, 0.6928], ["O", 0.6597, 0.4083, 0.8423], ["O", 0.0441, 0.0363, 0.6631], ["O", 0.8326, 0.1975, 0.9009], ["O", 0.5591, 0.3233, 0.7167], ["Dy", 0.6126, 0.5595, 0.8639], ["Dy", 0.1795, 0.7379, 0.8124], ["O", 0.0598, 0.0927, 0.8435], ["Dy", 0.2526, 0.223, 0.8107], ["O", 0.8415, 0.1454, 0.6619], ["O", 0.1784, 0.6087, 0.7195], ["Zr", 0.9725, 0.9019, 0.8145], ["O", 0.9675, 0.9193, 0.8969], ["Dy", 0.0169, 0.667, 0.7454], ["O", 0.6061, 0.761, 0.9591], ["Zr", 0.434, 0.6243, 0.8104], ["O", 0.9726, 0.7434, 0.7889], ["Dy", 0.8307, 0.5043, 0.9352], ["O", 0.6816, 0.3965, 0.7782], ["O", 0.1401, 0.8274, 0.7129], ["Zr", 0.7138, 0.0384, 0.8061], ["Dy", 0.3956, 0.5706, 0.9367], ["O", 0.3242, 0.1656, 0.8998], ["Zr", 0.9119, 0.0629, 0.8801], ["O", 0.5677, 0.5937, 0.7852], ["Dy", 0.9816, 0.7437, 0.876], ["O", 0.8296, 0.7233, 0.8396], ["O", 0.7154, 0.1676, 0.7115], ["Dy", 0.2619, 0.0274, 0.7492], ["O", 0.8128, 0.3185, 0.8187], ["O", 0.1627, 0.3369, 0.7839], ["O", 0.9694, 0.9723, 0.9589], ["O", 0.3141, 0.69, 0.9601], ["Dy", 0.9332, 0.3429, 0.6872], ["O", 0.2114, 0.4601, 0.9036], ["O", 0.0257, 0.5421, 0.6616], ["O", 0.6014, 0.1061, 0.7791], ["Zr", 0.5287, 0.162, 0.6906], ["Dy", 0.3461, 0.0085, 0.866], ["O", 0.379, 0.4323, 0.8364], ["Dy", 0.9916, 0.1121, 0.7534], ["O", 0.135, 0.0786, 0.7199], ["O", 0.5405, 0.7106, 0.8501], ["O", 0.9842, 0.4676, 0.959], ["O", 0.7608, 0.0009, 0.8469], ["Dy", 0.8214, 0.3441, 0.868], ["O", 0.4253, 0.0219, 0.723], ["Zr", 0.5653, 0.2301, 0.812], ["O", 0.3339, 0.171, 0.9585], ["Dy", 0.7144, 0.7792, 0.7491], ["O", 0.07, 0.1882, 0.909], ["O", 0.8822, 0.7492, 0.7261], ["O", 0.8338, 0.1793, 0.9574], ["O", 0.3411, 0.6929, 0.6622], ["Zr", 0.1974, 0.4712, 0.7467], ["Dy", 0.7856, 0.2951, 0.7533], ["Zr", 0.6674, 0.1472, 0.9313], ["O", 0.1978, 0.8354, 0.8999], ["O", 0.9988, 0.5829, 0.8449], ["Dy", 0.7902, 0.8052, 0.9333], ["O", 0.22, 0.5588, 0.8257], ["Dy", 0.4748, 0.6325, 0.6904], ["O", 0.3907, 0.175, 0.8357], ["Zr", 0.7051, 0.9903, 0.6903], ["O", 0.608, 0.595, 0.7214], ["O", 0.9796, 0.4946, 0.9015], ["Zr", 0.1862, 0.7095, 0.6808], ["Zr", 0.3445, 0.8489, 0.9332], ["O", 0.4582, 0.4473, 0.9013], ["O", 0.6493, 0.3074, 0.9591], ["O", 0.1822, 0.3734, 0.9586], ["Dy", 0.5111, 0.4188, 0.7532], ["O", 0.3376, 0.639, 0.7712], ["O", 0.509, 0.0013, 0.959], ["Zr", 0.48, 0.309, 0.9302], ["O", 0.5154, 0.4963, 0.6636], ["O", 0.0162, 0.3171, 0.8546], ["Dy", 0.8311, 0.5442, 0.811], ["O", 0.2478, 0.8442, 0.7706], ["O", 0.4997, 0.463, 0.9588], ["Dy", 0.1954, 0.6073, 0.8744], ["O", 0.4011, 0.7342, 0.9032], ["O", 0.4011, 0.2188, 0.7783], ["O", 0.6523, 0.8212, 0.6636], ["O", 0.87, 0.4735, 0.7198], ["O", 0.5603, 0.8256, 0.7214], ["O", 0.6994, 0.3375, 0.6641], ["Dy", 0.2519, 0.3105, 0.8786], ["O", 0.1947, 0.8686, 0.9579], ["O", 0.5776, 0.0794, 0.8394], ["O", 0.0121, 0.3062, 0.7296]]}, "structure_after_r2scan": {"lattice_angstrom": [[9.567, 5.524, 0.0], [-9.567, 5.524, 0.0], [0.0, 0.0, 45.116]], "sites_fractional": [["Ga", 0.0032, 0.5088, 0.6204], ["Ga", 0.1675, 0.8422, 0.6194], ["Ga", 0.0064, 0.0079, 0.6225], ["Ga", 0.1654, 0.3422, 0.6232], ["Ga", 0.3371, 0.6729, 0.6209], ["Ga", 0.3427, 0.1701, 0.6232], ["Ga", 0.5058, 0.5002, 0.6227], ["Ga", 0.6668, 0.8311, 0.6222], ["Ga", 0.5067, 0.0016, 0.6229], ["Ga", 0.6733, 0.3357, 0.6233], ["Ga", 0.8396, 0.6773, 0.6231], ["Ga", 0.834, 0.1636, 0.6212], ["N", 0.1708, 0.6735, 0.607], ["N", 0.3408, 0.0046, 0.608], ["N", 0.1755, 0.1763, 0.6092], ["N", 0.3375, 0.5044, 0.6088], ["N", 0.5039, 0.8366, 0.6073], ["N", 0.5066, 0.335, 0.6082], ["N", 0.6699, 0.668, 0.6079], ["N", 0.8355, 0.9983, 0.6079], ["N", 0.6702, 0.169, 0.6077], ["N", 0.8352, 0.5072, 0.6085], ["N", 0.0013, 0.8408, 0.6066], ["N", 0.9981, 0.3372, 0.6078], ["Ga", 0.1674, 0.6675, 0.5639], ["Ga", 0.3353, 0.0014, 0.5646], ["Ga", 0.1683, 0.1682, 0.5653], ["Ga", 0.3341, 0.5003, 0.565], ["Ga", 0.5008, 0.8343, 0.5643], ["Ga", 0.501, 0.3335, 0.5649], ["Ga", 0.6673, 0.6669, 0.5648], ["Ga", 0.8336, 0.9992, 0.5646], ["Ga", 0.6669, 0.1672, 0.5647], ["Ga", 0.8327, 0.501, 0.5649], ["Ga", 0.9991, 0.834, 0.564], ["Ga", 0.9997, 0.3335, 0.5644], ["N", 0.0, 0.5, 0.5501], ["N", 0.1667, 0.8333, 0.5501], ["N", 0.0, 0.0, 0.5501], ["N", 0.1667, 0.3333, 0.5501], ["N", 0.3333, 0.6667, 0.5501], ["N", 0.3333, 0.1667, 0.5501], ["N", 0.5, 0.5, 0.5501], ["N", 0.6667, 0.8333, 0.5501], ["N", 0.5, 0.0, 0.5501], ["N", 0.6667, 0.3333, 0.5501], ["N", 0.8333, 0.6667, 0.5501], ["N", 0.8333, 0.1667, 0.5501], ["Ga", 0.0, 0.5, 0.5068], ["Ga", 0.1667, 0.8333, 0.5068], ["Ga", 0.0, 0.0, 0.5068], ["Ga", 0.1667, 0.3333, 0.5068], ["Ga", 0.3333, 0.6667, 0.5068], ["Ga", 0.3333, 0.1667, 0.5068], ["Ga", 0.5, 0.5, 0.5068], ["Ga", 0.6667, 0.8333, 0.5068], ["Ga", 0.5, 0.0, 0.5068], ["Ga", 0.6667, 0.3333, 0.5068], ["Ga", 0.8333, 0.6667, 0.5068], ["Ga", 0.8333, 0.1667, 0.5068], ["N", 0.1667, 0.6667, 0.4926], ["N", 0.3333, 1.0, 0.4926], ["N", 0.1667, 0.1667, 0.4926], ["N", 0.3333, 0.5, 0.4926], ["N", 0.5, 0.8333, 0.4926], ["N", 0.5, 0.3333, 0.4926], ["N", 0.6667, 0.6667, 0.4926], ["N", 0.8333, 1.0, 0.4926], ["N", 0.6667, 0.1667, 0.4926], ["N", 0.8333, 0.5, 0.4926], ["N", 0.0, 0.8333, 0.4926], ["N", 1.0, 0.3333, 0.4926], ["Ga", 0.1667, 0.6667, 0.4492], ["Ga", 0.3333, 1.0, 0.4492], ["Ga", 0.1667, 0.1667, 0.4492], ["Ga", 0.3333, 0.5, 0.4492], ["Ga", 0.5, 0.8333, 0.4492], ["Ga", 0.5, 0.3333, 0.4492], ["Ga", 0.6667, 0.6667, 0.4492], ["Ga", 0.8333, 1.0, 0.4492], ["Ga", 0.6667, 0.1667, 0.4492], ["Ga", 0.8333, 0.5, 0.4492], ["Ga", 0.0, 0.8333, 0.4492], ["Ga", 1.0, 0.3333, 0.4492], ["N", 0.0, 0.5, 0.435], ["N", 0.1667, 0.8333, 0.435], ["N", 0.0, 0.0, 0.435], ["N", 0.1667, 0.3333, 0.435], ["N", 0.3333, 0.6667, 0.435], ["N", 0.3333, 0.1667, 0.435], ["N", 0.5, 0.5, 0.435], ["N", 0.6667, 0.8333, 0.435], ["N", 0.5, 0.0, 0.435], ["N", 0.6667, 0.3333, 0.435], ["N", 0.8333, 0.6667, 0.435], ["N", 0.8333, 0.1667, 0.435], ["Ga", 0.0, 0.5, 0.3916], ["Ga", 0.1667, 0.8333, 0.3916], ["Ga", 0.0, 0.0, 0.3916], ["Ga", 0.1667, 0.3333, 0.3916], ["Ga", 0.3333, 0.6667, 0.3916], ["Ga", 0.3333, 0.1667, 0.3916], ["Ga", 0.5, 0.5, 0.3916], ["Ga", 0.6667, 0.8333, 0.3916], ["Ga", 0.5, 0.0, 0.3916], ["Ga", 0.6667, 0.3333, 0.3916], ["Ga", 0.8333, 0.6667, 0.3916], ["Ga", 0.8333, 0.1667, 0.3916], ["N", 0.1667, 0.6667, 0.3774], ["N", 0.3333, 1.0, 0.3774], ["N", 0.1667, 0.1667, 0.3774], ["N", 0.3333, 0.5, 0.3774], ["N", 0.5, 0.8333, 0.3774], ["N", 0.5, 0.3333, 0.3774], ["N", 0.6667, 0.6667, 0.3774], ["N", 0.8333, 1.0, 0.3774], ["N", 0.6667, 0.1667, 0.3774], ["N", 0.8333, 0.5, 0.3774], ["N", 0.0, 0.8333, 0.3774], ["N", 1.0, 0.3333, 0.3774], ["H", 0.3333, 1.0, 0.3548], ["H", 0.1667, 0.1667, 0.3548], ["H", 0.3333, 0.5, 0.3548], ["H", 0.5, 0.8333, 0.3548], ["H", 0.6667, 0.6667, 0.3548], ["H", 0.6667, 0.1667, 0.3548], ["H", 0.8333, 0.5, 0.3548], ["H", 0.0, 0.8333, 0.3548], ["H", 1.0, 0.3333, 0.3548], ["Ga", 0.9964, 0.492, 0.9994], ["Ga", 0.1645, 0.8332, 0.9994], ["Ga", 0.9894, 0.9922, 0.9991], ["Ga", 0.1659, 0.3336, 0.9988], ["Ga", 0.3264, 0.6677, 0.0011], ["Ga", 0.3293, 0.1631, 0.0], ["Ga", 0.5016, 0.4946, 0.9997], ["Ga", 0.6515, 0.819, 0.9982], ["Ga", 0.4971, 0.9971, 0.0008], ["Ga", 0.6604, 0.3255, 0.001], ["Ga", 0.833, 0.6644, 0.0013], ["Ga", 0.8306, 0.1629, 0.9987], ["N", 0.158, 0.663, 0.0141], ["N", 0.332, 0.9989, 0.0144], ["N", 0.1606, 0.163, 0.0127], ["N", 0.3346, 0.5011, 0.0129], ["N", 0.4947, 0.8307, 0.0147], ["N", 0.4958, 0.3275, 0.0148], ["N", 0.6642, 0.6611, 0.0146], ["N", 0.8219, 0.9917, 0.0127], ["N", 0.6651, 0.1622, 0.0142], ["N", 0.8294, 0.4933, 0.0138], ["N", 0.9992, 0.8322, 0.0146], ["N", 0.9977, 0.3271, 0.0141], ["Ga", 0.1651, 0.6664, 0.0574], ["Ga", 0.3333, 1.0, 0.0575], ["Ga", 0.1655, 0.1662, 0.0567], ["Ga", 0.3337, 0.5001, 0.0569], ["Ga", 0.5, 0.8333, 0.0576], ["Ga", 0.4995, 0.3327, 0.0578], ["Ga", 0.6663, 0.6662, 0.0575], ["Ga", 0.8314, 0.9988, 0.0565], ["Ga", 0.6669, 0.166, 0.0575], ["Ga", 0.8332, 0.4992, 0.0573], ["Ga", 0.0004, 0.8336, 0.0575], ["Ga", 0.9997, 0.3323, 0.0572], ["N", 0.0, 0.5, 0.0718], ["N", 0.1667, 0.8333, 0.0718], ["N", 0.0, 0.0, 0.0718], ["N", 0.1667, 0.3333, 0.0718], ["N", 0.3333, 0.6667, 0.0718], ["N", 0.3333, 0.1667, 0.0718], ["N", 0.5, 0.5, 0.0718], ["N", 0.6667, 0.8333, 0.0718], ["N", 0.5, 0.0, 0.0718], ["N", 0.6667, 0.3333, 0.0718], ["N", 0.8333, 0.6667, 0.0718], ["N", 0.8333, 0.1667, 0.0718], ["Ga", 0.0, 0.5, 0.1151], ["Ga", 0.1667, 0.8333, 0.1151], ["Ga", 0.0, 0.0, 0.1151], ["Ga", 0.1667, 0.3333, 0.1151], ["Ga", 0.3333, 0.6667, 0.1151], ["Ga", 0.3333, 0.1667, 0.1151], ["Ga", 0.5, 0.5, 0.1151], ["Ga", 0.6667, 0.8333, 0.1151], ["Ga", 0.5, 0.0, 0.1151], ["Ga", 0.6667, 0.3333, 0.1151], ["Ga", 0.8333, 0.6667, 0.1151], ["Ga", 0.8333, 0.1667, 0.1151], ["N", 0.1667, 0.6667, 0.1293], ["N", 0.3333, 1.0, 0.1293], ["N", 0.1667, 0.1667, 0.1293], ["N", 0.3333, 0.5, 0.1293], ["N", 0.5, 0.8333, 0.1293], ["N", 0.5, 0.3333, 0.1293], ["N", 0.6667, 0.6667, 0.1293], ["N", 0.8333, 1.0, 0.1293], ["N", 0.6667, 0.1667, 0.1293], ["N", 0.8333, 0.5, 0.1293], ["N", 0.0, 0.8333, 0.1293], ["N", 1.0, 0.3333, 0.1293], ["Ga", 0.1667, 0.6667, 0.1727], ["Ga", 0.3333, 1.0, 0.1727], ["Ga", 0.1667, 0.1667, 0.1727], ["Ga", 0.3333, 0.5, 0.1727], ["Ga", 0.5, 0.8333, 0.1727], ["Ga", 0.5, 0.3333, 0.1727], ["Ga", 0.6667, 0.6667, 0.1727], ["Ga", 0.8333, 1.0, 0.1727], ["Ga", 0.6667, 0.1667, 0.1727], ["Ga", 0.8333, 0.5, 0.1727], ["Ga", 0.0, 0.8333, 0.1727], ["Ga", 1.0, 0.3333, 0.1727], ["N", 0.0, 0.5, 0.1869], ["N", 0.1667, 0.8333, 0.1869], ["N", 0.0, 0.0, 0.1869], ["N", 0.1667, 0.3333, 0.1869], ["N", 0.3333, 0.6667, 0.1869], ["N", 0.3333, 0.1667, 0.1869], ["N", 0.5, 0.5, 0.1869], ["N", 0.6667, 0.8333, 0.1869], ["N", 0.5, 0.0, 0.1869], ["N", 0.6667, 0.3333, 0.1869], ["N", 0.8333, 0.6667, 0.1869], ["N", 0.8333, 0.1667, 0.1869], ["Ga", 0.0, 0.5, 0.2303], ["Ga", 0.1667, 0.8333, 0.2303], ["Ga", 0.0, 0.0, 0.2303], ["Ga", 0.1667, 0.3333, 0.2303], ["Ga", 0.3333, 0.6667, 0.2303], ["Ga", 0.3333, 0.1667, 0.2303], ["Ga", 0.5, 0.5, 0.2303], ["Ga", 0.6667, 0.8333, 0.2303], ["Ga", 0.5, 0.0, 0.2303], ["Ga", 0.6667, 0.3333, 0.2303], ["Ga", 0.8333, 0.6667, 0.2303], ["Ga", 0.8333, 0.1667, 0.2303], ["N", 0.1667, 0.6667, 0.2445], ["N", 0.3333, 1.0, 0.2445], ["N", 0.1667, 0.1667, 0.2445], ["N", 0.3333, 0.5, 0.2445], ["N", 0.5, 0.8333, 0.2445], ["N", 0.5, 0.3333, 0.2445], ["N", 0.6667, 0.6667, 0.2445], ["N", 0.8333, 1.0, 0.2445], ["N", 0.6667, 0.1667, 0.2445], ["N", 0.8333, 0.5, 0.2445], ["N", 0.0, 0.8333, 0.2445], ["N", 1.0, 0.3333, 0.2445], ["H", 0.3333, 1.0, 0.2671], ["H", 0.1667, 0.1667, 0.2671], ["H", 0.3333, 0.5, 0.2671], ["H", 0.5, 0.8333, 0.2671], ["H", 0.6667, 0.6667, 0.2671], ["H", 0.6667, 0.1667, 0.2671], ["H", 0.8333, 0.5, 0.2671], ["H", 0.0, 0.8333, 0.2671], ["H", 1.0, 0.3333, 0.2671], ["O", 0.1489, 0.8468, 0.6597], ["Zr", 0.9865, 0.87, 0.6927], ["O", 0.6985, 0.8887, 0.8984], ["O", 0.4928, 0.9968, 0.9015], ["O", 0.092, 0.0301, 0.7823], ["O", 0.9836, 0.5002, 0.7812], ["O", 0.3249, 0.8029, 0.8508], ["O", 0.8535, 0.705, 0.6644], ["O", 0.3655, 0.1733, 0.6649], ["O", 0.8346, 0.6605, 0.9609], ["O", 0.1178, 0.883, 0.839], ["O", 0.8597, 0.1847, 0.7808], ["O", 0.3096, 0.4052, 0.7217], ["Dy", 0.1417, 0.0083, 0.9308], ["O", 0.7723, 0.6176, 0.9006], ["Zr", 0.5353, 0.8667, 0.8706], ["O", 0.8146, 0.9266, 0.7864], ["O", 0.1429, 0.3503, 0.6635], ["Dy", 0.4335, 0.8619, 0.7549], ["O", 0.5347, 0.839, 0.7958], ["O", 0.6477, 0.2983, 0.9065], ["Zr", 0.022, 0.3358, 0.9288], ["O", 0.8343, 0.9575, 0.717], ["O", 0.5324, 0.0088, 0.6639], ["Dy", 0.2133, 0.2259, 0.6854], ["Zr", 0.0046, 0.3658, 0.8095], ["Dy", 0.7136, 0.517, 0.6932], ["O", 0.6445, 0.4029, 0.8429], ["O", 0.0326, 0.028, 0.6631], ["O", 0.8184, 0.1846, 0.8998], ["O", 0.5611, 0.3137, 0.7193], ["Dy", 0.6092, 0.5612, 0.8646], ["Dy", 0.1613, 0.7355, 0.8132], ["O", 0.0287, 0.0792, 0.8419], ["Dy", 0.2268, 0.2119, 0.8105], ["O", 0.8318, 0.1396, 0.6619], ["O", 0.1638, 0.5999, 0.7198], ["Zr", 0.9493, 0.8921, 0.8136], ["O", 0.9561, 0.912, 0.8972], ["Dy", 0.0019, 0.6564, 0.7456], ["O", 0.6033, 0.7585, 0.9594], ["Zr", 0.4184, 0.6139, 0.8092], ["O", 0.9546, 0.736, 0.7887], ["Dy", 0.8254, 0.4959, 0.9352], ["O", 0.6597, 0.3863, 0.7793], ["O", 0.1219, 0.8198, 0.7133], ["Zr", 0.6907, 0.0347, 0.806], ["Dy", 0.3851, 0.5638, 0.9364], ["O", 0.3179, 0.162, 0.9006], ["Zr", 0.8921, 0.0465, 0.8798], ["O", 0.5606, 0.5876, 0.7855], ["Dy", 0.9765, 0.7427, 0.8759], ["O", 0.8157, 0.7178, 0.8401], ["O", 0.7026, 0.1548, 0.7115], ["Dy", 0.2461, 0.0166, 0.7496], ["O", 0.7897, 0.2993, 0.8195], ["O", 0.1399, 0.3236, 0.7818], ["O", 0.9636, 0.9648, 0.9588], ["O", 0.3113, 0.6871, 0.9604], ["Dy", 0.9187, 0.3373, 0.6871], ["O", 0.2056, 0.4485, 0.9034], ["O", 0.0167, 0.5373, 0.6617], ["O", 0.5755, 0.0958, 0.7789], ["Zr", 0.5172, 0.1537, 0.6907], ["Dy", 0.334, 0.0041, 0.866], ["O", 0.3511, 0.4237, 0.8352], ["Dy", 0.9726, 0.1024, 0.7529], ["O", 0.1201, 0.068, 0.7203], ["O", 0.5209, 0.6973, 0.8496], ["O", 0.9803, 0.4632, 0.9589], ["O", 0.7364, 0.001, 0.8473], ["Dy", 0.8096, 0.3375, 0.868], ["O", 0.4088, 0.0111, 0.7224], ["Zr", 0.5415, 0.2237, 0.8128], ["O", 0.3287, 0.1663, 0.9586], ["Dy", 0.7001, 0.7664, 0.7485], ["O", 0.0556, 0.1797, 0.9068], ["O", 0.8612, 0.7286, 0.7262], ["O", 0.8271, 0.1751, 0.9569], ["O", 0.3305, 0.6879, 0.6625], ["Zr", 0.1875, 0.4569, 0.744], ["Dy", 0.7549, 0.2847, 0.7525], ["Zr", 0.6583, 0.1396, 0.9309], ["O", 0.1869, 0.8491, 0.9018], ["O", 0.9825, 0.5774, 0.845], ["Dy", 0.784, 0.796, 0.9334], ["O", 0.2044, 0.5578, 0.8207], ["Dy", 0.4644, 0.6244, 0.6896], ["O", 0.3685, 0.1773, 0.8376], ["Zr", 0.6959, 0.9821, 0.6899], ["O", 0.5906, 0.5822, 0.7213], ["O", 0.9733, 0.4817, 0.9014], ["Zr", 0.1751, 0.7049, 0.6812], ["Zr", 0.335, 0.8428, 0.9328], ["O", 0.4529, 0.4431, 0.9011], ["O", 0.6444, 0.3043, 0.9593], ["O", 0.1756, 0.3667, 0.9582], ["Dy", 0.495, 0.4086, 0.7533], ["O", 0.3369, 0.623, 0.767], ["O", 0.5017, 0.9955, 0.9588], ["Zr", 0.4743, 0.3055, 0.9305], ["O", 0.5187, 0.4978, 0.6632], ["O", 0.017, 0.3375, 0.8531], ["Dy", 0.814, 0.5356, 0.811], ["O", 0.2303, 0.8289, 0.77], ["O", 0.4936, 0.46, 0.9587], ["Dy", 0.1743, 0.5748, 0.8708], ["O", 0.3834, 0.7232, 0.903], ["O", 0.3782, 0.2084, 0.7789], ["O", 0.6402, 0.8136, 0.6631], ["O", 0.8586, 0.4633, 0.7198], ["O", 0.5534, 0.8195, 0.721], ["O", 0.6915, 0.3315, 0.6645], ["Dy", 0.2495, 0.3012, 0.8786], ["O", 0.1909, 0.8643, 0.959], ["O", 0.5433, 0.0688, 0.8384], ["O", 0.0042, 0.2928, 0.727]]}, "definitions": "The barrier for holes is the channel's valence edge less the insulator's, and that for electrons is the insulator's conduction edge less the channel's. By our own rule, the glass's valence edge passes over one filled level for every 20 anions, which in oxides usually puts it 0.2 to 0.7 eV under the highest, and with nitrogen can put it further. Its conduction edge passes over up to as many empty levels that are spread over fewer than ten atoms.", "run_times": ["r²SCAN and HSE06 on the channel's crystal in our DFT code (4 atoms): 11 s on 16 vCPUs (Intel Xeon).", "melt, quench and vibrations of the glass with PET-MAD, 6 runs (100 atoms): 1,843 to 2,062 s each on 4 vCPUs (AMD EPYC).", "r²SCAN relaxation of the glass in our DFT code, 6 runs (100 atoms): 295 to 882 s each on 16 vCPUs (Intel Xeon).", "levels of the glass in our DFT code, once with HSE06 and twice with dielectric-dependent PBE0, 6 runs (100 atoms): 363 to 774 s each on 16 vCPUs (Intel Xeon).", "melt and quench of the insulator on the channel with PET-MAD, 10 runs (285 atoms): 1,331 to 2,233 s each on 16 vCPUs (AMD EPYC).", "r²SCAN relaxation of the stack in our DFT code, 10 runs (375 atoms): 444 to 1,521 s each on 16 vCPUs (Intel Xeon)."]}